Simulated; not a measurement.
{"formula": "MoF5", "space_group": "C2/c", "property": "magnetic ground state among collinear orders", "method": {"name": "r²SCAN+U+rVV10 (U = 2.7 eV on Mo)", "program": "dft", "known_error": "On oxides and halides with a U in our tests, it told rightly whether a magnet has a net moment or is an antiferromagnet in 158 of 184, missed measured ordered moments by 0.3 μB on average, and gave an order to 10 of 11 that really have none. Its competing phases and elements may have used any of our builds. Put on one zero, their energies agreed within 0.13 meV per atom in nine of ten, but about one magnetic run in fifty ended in another state."}, "notes": ["The moments are spins alone, and a site's is that within a sphere whose radius is about 0.4 of its atom's shortest bond. That holds only a third to three quarters of a 4d or 5d ion's spin.", "A U can give moments to a compound with one d electron that really has none, as it does the metal SrVO₃, and VO₂, whose ions really pair."], "caution": "Some of these results are doubtful; see the notes after them.", "values": {"magnetic_order": "ferromagnetic", "kind_of_order_is_decided_in_this_method": false, "net_moment_μB_per_formula_unit": 1.0, "magnetisation_T": 0.14, "site_moments_μB": {"Mo": 0.51}, "list_of_orders": [{"order": "parallel spins", "energy_meV_per_magnetic_atom": 0}, {"order": "spins opposed in none of the Mo–Mo pairs at 3.77 Å, none at 5.04 Å and half at 5.24 Å", "energy_meV_per_magnetic_atom": 0.1}, {"order": "spins opposed in none of the Mo–Mo pairs at 3.77 Å, none at 5.04 Å and all at 5.24 Å", "energy_meV_per_magnetic_atom": 0.1}, {"order": "spins opposed in none of the Mo–Mo pairs at 3.77 Å, all at 5.04 Å and half at 5.24 Å", "energy_meV_per_magnetic_atom": 0.1}, {"order": "spins opposed in all of the Mo–Mo pairs at 3.77 Å, all at 5.04 Å and none at 5.24 Å", "energy_meV_per_magnetic_atom": 2.0}]}, "structure": {"cell": {"a": 5.181, "b": 9.119, "c": 7.228, "beta": 107.35}, "sites": [["Mo", "4c", 0.25, 0.25, 0], ["F", "4e", 0, 0.6724, 0.25], ["F", "8f", 0.0366, 0.1537, 0.4509], ["F", "8f", 0.1742, 0.4056, 0.1377]], "relaxed_in": "r²SCAN+U+rVV10 (U = 2.7 eV on Mo)", "starting_structure": "a calculated one from the Materials Project"}, "ground_state": {"method": "r²SCAN+U+rVV10", "program": "dft", "energy_above_hull_meV_per_atom": 61}, "notes_on_the_results": {"notes": ["By their coarse meshes of k-points, the list's energies can be several meV off.", "The crystal's relaxation began in space group P2_1/c with 24 atoms in the primitive cell, and ended within 0.03 Å of the higher symmetry of space group C2/c.", "The crystal lies 61 meV per atom above another structure of this formula, one from the Materials Project in space group C2/m.", "The magnetic order is undecided, since the lowest states are too close to rank with confidence. One of them has opposed spins and no net moment, and the values are for another.", "This is the lowest state found from 17 collinear starts. The list's distances and energies, per Mo, are from rougher runs with fewer k-points, on the structure relaxed from parallel spins. With the two compared states relaxed and with the full k-points, the best other state of short period (spins opposed in none of the pairs at 3.77 Å, none at 5.04 Å and all at 5.24 Å) lies 0.1 meV per Mo higher. An order that turns over less often, as with two layers up and two down, or unevenly, as with one spin in four, lies closer to parallel spins, at +0.1 meV per Mo with the full k-points, but isn't counted as the best other state. In the rougher runs, an opposed order at +2.1 meV per Mo has a gap in r²SCAN+U+rVV10 that is 0.25 eV wider than parallel spins'. The list leaves out further states, from +0.9 up.", "The electrons with a U may settle in several states, and this is the lowest that a search found in this cell.", "The gap in r²SCAN+U+rVV10 may be too narrow, but a U on Mo or W can also open a gap in a crystal that is really a metal."]}}